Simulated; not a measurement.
{"formula": "Zr3TiIn2", "space_group": "Cmmm", "property": "electric field gradients and quadrupole couplings", "method": {"name": "r²SCAN", "program": "dft", "known_error": "In our tests on 74 crystals, 83 quadrupole couplings of various elements lay typically 10% from the measured ones, and within 25% four times in five, though small ones can be far off."}, "notes": ["The gradients are for atoms at rest. Vzz is the tensor's principal value of largest size. A coupling is the size of eQVzz/h, for the isotope's tabulated quadrupole moment Q (Stone, IAEA, INDC(NDS)-0833, 2021). A site's number counts its element's sites in the structure's order.", "Spin–orbit coupling is left out, which can move the gradients at and beside In. In our tests it moved some heavy elements' by next to nothing, and Bi's in Bi₂Se₃ by over half."], "caution": "Some of these results are doubtful; see the notes after them.", "structure": {"cell": {"a": 4.286, "b": 13.525, "c": 8.908}, "sites": [["Zr", "4k", 0, 0, 0.2485], ["Zr", "8n", 0, 0.3321, 0.2357], ["Ti", "4i", 0, 0.1747, 0], ["In", "2b", 0.5, 0, 0], ["In", "2c", 0.5, 0, 0.5], ["In", "4j", 0, 0.1691, 0.5]], "relaxed_in": "r²SCAN", "starting_structure": "a calculated one from the Alexandria database"}, "values": {"sites": {"Zr1": {"Vzz_1e21_V_per_m2": -3.35, "asymmetry": 0.32, "isotope": "91Zr", "quadrupole_coupling_size_MHz": 14.2, "highest_NQR_line_MHz": 4.19}, "Zr2": {"Vzz_1e21_V_per_m2": 2.19, "asymmetry": 0.66, "isotope": "91Zr", "quadrupole_coupling_size_MHz": 9.34, "highest_NQR_line_MHz": 2.61}, "Ti": {"Vzz_1e21_V_per_m2": 2.23, "asymmetry": 0.37, "isotope": "49Ti", "quadrupole_coupling_size_MHz": 13.3, "highest_NQR_line_MHz": 2.81}, "In1": {"Vzz_1e21_V_per_m2": -4.8, "asymmetry": 0.21, "Vzz_axis": "along c", "isotope": "115In", "quadrupole_coupling_size_MHz": 89.6, "highest_NQR_line_MHz": 14.9}, "In2": {"Vzz_1e21_V_per_m2": -14.8, "asymmetry": 0.29, "Vzz_axis": "along c", "isotope": "115In", "quadrupole_coupling_size_MHz": 277, "highest_NQR_line_MHz": 45.9}, "In3": {"Vzz_1e21_V_per_m2": -13.4, "asymmetry": 0.29, "Vzz_axis": "along c", "isotope": "115In", "quadrupole_coupling_size_MHz": 250, "highest_NQR_line_MHz": 41.3}}}, "ground_state": {"method": "r²SCAN", "program": "dft", "energy_above_hull_meV_per_atom": 44, "magnetic_order": "none"}, "notes_on_the_results": {"notes": ["By Löwdin's projections, In1's p orbital along the axis of Vzz holds 0.93 electrons, and the two across it 0.92 each on average; In2's p orbital along the axis of Vzz holds 0.97 electrons, and the two across it 0.72 each on average; In3's p orbital along the axis of Vzz holds 0.96 electrons, and the two across it 0.72 each on average. These counts move charge from anions to cations, so they compare only between sites with like neighbours, and to about 0.03 electron. In our tests such counts followed large changes of a gradient, but not always those of about 10%.", "At Zr1, Zr2 and Ti, a coarser mesh of k-points may change the gradient by up to a quarter, or by 0.04 × 10²¹ V/m² where it is small."]}, "run_times": {"this_property": ["r²SCAN single point with electric field gradients, 2 runs (12 atoms): 11 s (400 k-points) and 21 s (750 k-points) on 16 vCPUs (AMD EPYC).", "r²SCAN single point (12 atoms, 400 k-points): 16 s on 16 vCPUs (AMD EPYC).", "Together these used 13 vCPU-minutes."]}}